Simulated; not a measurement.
{"formula": "Ba5Nb2O9(O2)", "space_group": "C2/c", "property": "Seebeck coefficient against doping and temperature", "of": {"carriers": "electrons"}, "method": {"name": "Boltzmann equation at a constant relaxation time, on HSE06's bands with spin–orbit coupling, as our own script fitted them to its levels and r²SCAN's", "program": "The DFT code and BoltzTraP2 26.3.1", "known_error": "In our only tests with gaps over 1 eV in r²SCAN, on three oxides and TiCoSb, whose gaps reach 2.2 eV, it fell short of all 14 measured coefficients, typically by a third. Our checks add no k-points between the lines that a note describes, so a value can occasionally be off by several times what they show, above all where many bands cross near an edge, as in a supercell."}, "notes": ["Each mass is that of one parabolic band with as many electrons and the same conductivity or Seebeck coefficient.", "The values without an axis are for grains of all orientations side by side. In so low a symmetry the axes are the conductivity's principal ones, which are found anew at each doping and temperature.", "While one sign of carrier conducts, the coefficient depends on how the relaxation time changes with energy, and not on its length. The second set of values has scattering in proportion to the density of states, which in doped crystals missed measurements by more, nearly always falling short, and sometimes had the wrong sign.", "The highest power factor is sought among the dopings of 10¹⁷ to 10²¹ per cm³ that give the coefficient the carriers' own sign, and leave the Fermi level within 0.5 eV of the gap.", "Doping only moves the Fermi level in the static crystal's bands, which is crude at 10²¹ per cm³. Phonon drag and polarons are left out, and whether the crystal can be so doped or so heated isn't calculated.", "The remaining notes are on the crystal's structure and ground state.", "In a wide-gap oxide of Ti, V, Nb, Ta, Mo or W, the gap in r²SCAN is typically 0 to 15% below the measured edge of absorption, by our tests."], "structure": {"cell": {"a": 6.077, "b": 10.46, "c": 18.371, "beta": 91.43}, "sites": [["Ba", "4e", 0, 0.163, 0.25], ["Ba", "8f", 0.0027, 0.4992, 0.3608], ["Ba", "8f", 0.0112, 0.1641, 0.4774], ["Nb", "8f", 0.0063, 0.1672, 0.6699], ["O", "4e", 0, 0.6853, 0.25], ["O", "8f", 0.027, 0.0064, 0.6235], ["O", "8f", 0.1056, 0.4635, 0.5009], ["O", "8f", 0.208, 0.2436, 0.8928], ["O", "8f", 0.2201, 0.0964, 0.7572], ["O", "8f", 0.2413, 0.2563, 0.3722]], "relaxed_in": "r²SCAN", "starting_structure": "a calculated one from the Alexandria database"}, "values": {"net_doping_per_cm3": [1e+18, 1e+19, 1e+20, 1e+21], "seebeck_coefficient_microvolt_per_K": {"300 K": [-584, -386, -191, -53], "600 K": [-661, -462, -266, -95], "900 K": [-708, -510, -313, -129]}, "seebeck_coefficient_with_scattering_by_density_of_states_microvolt_per_K": {"300 K": [-552, -354, -160, -16], "600 K": [-618, -420, -223, -43], "900 K": [-659, -461, -263, -74]}, "seebeck_coefficient_by_axis_microvolt_per_K": {"best conducting": {"300 K": [-576, -378, -182, -52], "600 K": [-648, -450, -254, -88], "900 K": [-695, -496, -300, -116]}, "second": {"300 K": [-583, -385, -192, -46], "600 K": [-660, -462, -266, -90], "900 K": [-708, -510, -313, -130]}, "third": {"300 K": [-616, -418, -222, -63], "600 K": [-694, -495, -298, -114], "900 K": [-736, -538, -340, -149]}}, "conductivity_over_relaxation_time_1e18_per_ohm_m_s": {"300 K": [0.015, 0.15, 1.5, 11], "600 K": [0.013, 0.13, 1.3, 10], "900 K": [0.011, 0.11, 1.0, 8.3]}, "conductivity_over_relaxation_time_by_axis_1e18_per_ohm_m_s": {"best conducting": {"300 K": [0.026, 0.26, 2.5, 16], "600 K": [0.02, 0.2, 2.0, 14], "900 K": [0.016, 0.16, 1.5, 12]}, "second": {"300 K": [0.013, 0.13, 1.2, 9.6], "600 K": [0.011, 0.11, 1.1, 8.2], "900 K": [0.0087, 0.087, 0.85, 6.8]}, "third": {"300 K": [0.007, 0.07, 0.75, 8.6], "600 K": [0.0078, 0.078, 0.79, 7.7], "900 K": [0.0073, 0.073, 0.73, 6.7]}}, "fermi_level_above_the_conduction_band_bottom_eV": {"300 K": [-0.12, -0.06, 0.01, 0.16], "600 K": [-0.29, -0.17, -0.04, 0.14], "900 K": [-0.48, -0.3, -0.12, 0.1]}, "conductivity_mass_in_electron_masses": {"300 K": [1.8, 1.8, 1.9, 2.5], "600 K": [2.2, 2.2, 2.2, 2.8], "900 K": [2.7, 2.7, 2.7, 3.4]}, "seebeck_mass_in_electron_masses": {"300 K": [2.0, 2.0, 1.9, 1.8], "600 K": [1.8, 1.8, 1.8, 1.7], "900 K": [1.8, 1.8, 1.7, 1.6]}, "highest_power_factor_over_relaxation_time_1e10_W_per_m_K2_s": {"300 K": 5.6, "600 K": 11, "900 K": 15}, "doping_at_that_power_factor_per_cm3": {"300 K": 1e+20, "600 K": 4e+20, "900 K": 5e+20}, "seebeck_coefficient_at_that_power_factor_microvolt_per_K": {"300 K": -164, "600 K": -165, "900 K": -178}, "gap_of_these_bands_eV": 4.22}, "ground_state": {"method": "r²SCAN", "program": "dft", "energy_above_hull_meV_per_atom": 0, "magnetic_order": "none"}, "notes_on_the_results": {"notes": ["The bands are r²SCAN's, corrected by a fit to HSE06's own levels at 34 k-points. Near the edges the fit misses a point that is left out of it by about 3 meV, on average.", "The bands have a gap of 4.22 eV, against a gap of 3.15 eV in r²SCAN with spin–orbit coupling.", "The sums count the calculated bands' states within 1.2 eV of the band edges, with BoltzTraP2's limit on the Fermi function's argument (fd._FD_XMAX) set to 60. For the second set, our script finds the mean squared velocity at each energy in bins of 0.005 meV, on up to eight randomly shifted k-meshes.", "BoltzTraP2 interpolated the bands from 819 k-points that symmetry leaves distinct, and misses further points near the edges by about 1 meV. The crystal's lattice planes lie up to 18.4 Å apart, so each k-point near a band edge was put on a line of 16 across the zone, at right angles to those planes. As a check, the sums were repeated with lines of half as many, and with a Fourier series that is smoother from one line to the next, each time with other random shifts. That changes the given tables of Seebeck coefficients and conductivities by 4% or less, with a coefficient's size taken as at least 86 μV/K and at most 500."]}, "run_times": {"this_property": ["r²SCAN+SOC single point with band energies, 5 runs (36 atoms, 24 k-points): from 22 s (bands at 4 k-points) to 2.1 min (bands at 23 k-points) on 16 vCPUs, summing to 6.4 min.", "Gaussian-process model of a hybrid's correction to the bands, 3 runs: 1 to 2 s each on 4 vCPUs (Intel Xeon), summing to 5 s.", "HSE06+SOC single point with band energies, 5 runs (36 atoms, 9 k-points, bands at 6 k-points, light settings): 1.8 to 3.5 min each on 32 vCPUs, summing to 12 min.", "r²SCAN+SOC single point with band energies, 14 runs (36 atoms, 24 k-points): from 1.8 min to 8.9 min (both of those: bands at 53 k-points) on 16 vCPUs (Intel Xeon), summing to 64 min.", "BoltzTraP2, band interpolation and Boltzmann transport, 3 runs (36 atoms, 25 bands): from 17 s (415 irreducible k-points) to 60 s (819 irreducible k-points) on 4 vCPUs (AMD EPYC), summing to 2.0 min.", "Together these used 25 vCPU-hours."]}}